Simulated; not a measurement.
{"formula": "MgRh14Cu", "space_group": "P4/mmm", "property": "plasma frequency and Fermi velocity", "method": {"name": "r²SCAN", "program": "The DFT code and BoltzTraP2 26.3.1", "known_error": "In our tests on 28 metals, its plasma frequencies missed the measured ones by 13% in the median and were mostly too high, most of all in the magnets Fe and FeSn, at 1.7 and 2.6 times the measured."}, "notes": ["BoltzTraP2 interpolated the bands from 11034 irreducible k-points. The sums over the Fermi surface are at 300 K, without spin–orbit coupling. The plasma frequency is Drude's, unscreened. All electrons are taken to have one mean free path λ, which isn't calculated. Correlations that make electrons heavier are left out.", "These are the figures of the magnetic order that is given, and can change much with that order."], "caution": "The crystal's structure or ground state is in some doubt; see the notes after the results.", "values": {"plasma_frequency_eV": 4.82, "rms_fermi_velocity_1e5_m_per_s": 3.02, "resistivity_times_mean_free_path_1e-16_ohm_m2": 7.44, "lowest_plasma_frequency_eV": 3.8, "highest_plasma_frequency_eV": 5.25, "resistivity_times_mean_free_path_along_best_axis_1e-16_ohm_m2": 6.44, "resistivity_times_mean_free_path_along_worst_axis_1e-16_ohm_m2": 10.8, "spin_polarisation_of_current_percent": 1}, "structure": {"cell": {"a": 5.371, "c": 7.618}, "sites": [["Mg", "1a", 0, 0, 0], ["Rh", "1b", 0, 0, 0.5], ["Rh", "1d", 0.5, 0.5, 0.5], ["Rh", "2e", 0, 0.5, 0.5], ["Rh", "2f", 0, 0.5, 0], ["Rh", "8r", 0.2519, 0.2519, 0.2533], ["Cu", "1c", 0.5, 0.5, 0]], "relaxed_in": "r²SCAN", "starting_structure": "a calculated one from the Alexandria database"}, "ground_state": {"method": "r²SCAN", "program": "dft", "energy_above_hull_meV_per_atom": 45, "magnetic_order": "ferromagnetic", "kind_of_order_is_decided_in_this_method": false}, "notes_on_the_results": {"notes": ["The plasma frequency is 5.25 eV in the ab plane and 3.80 along c, with a root mean square of 4.82.", "The resistivity times λ is 6.44 × 10⁻¹⁶ Ω m² in the ab plane and 10.8 along c, with a harmonic mean of 7.44.", "The mean plasma frequency is 3.42 eV for the majority spin and 3.39 eV for the minority spin, which add in squares. In these sums the two spins have 0.60 and 0.73 states per eV and atom, with root-mean-square velocities of 3.20 and 2.87 × 10⁵ m/s. With one relaxation time, the current's spin polarisation is 1%, in favour of the majority spin.", "The remaining notes are on the crystal's structure and ground state.", "The magnetic order is undecided, since the lowest states are too close to rank with confidence. DFT often gives a metal weak moments that the real one lacks, so this one's may not be real."]}, "run_times": {"this_property": ["r²SCAN single point with band energies, 74 runs (16 atoms, 972 k-points, spin-polarised): from 40 s (bands at 299 k-points) to 5.2 min (bands at 290 k-points) on 16 vCPUs, summing to 2.2 h.", "BoltzTraP2, band interpolation and Boltzmann transport, 5 runs (16 atoms): from 6 s (39 bands, 48 irreducible k-points) to 39 s (40 bands, 1,521 irreducible k-points) on 4 vCPUs (AMD EPYC), summing to 71 s.", "BoltzTraP2, band interpolation and Boltzmann transport, 2 runs (16 atoms, 40 bands): 2.5 min (4,059 irreducible k-points) and 14 min (11,034 irreducible k-points) on 32 vCPUs (AMD EPYC).", "Together these used 45 vCPU-hours."]}}